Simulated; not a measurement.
{"formula": "CsAlSe2", "space_group": "C2/c", "property": "spin–orbit splittings at the band edges", "method": {"name": "r²SCAN with spin–orbit coupling", "program": "dft", "known_error": "In our tests on 11 semiconductors with no atom heavier than tellurium, r²SCAN's split-off energies were typically 5% under the measured ones (in Carrier and Wei, arXiv:cond-mat/0403409), while its gaps are usually too narrow, and its spin splittings have had only one test against measurement (Sakano et al., arXiv:1205.3005)."}, "notes": ["The bands, and so the gap, were made self-consistent with spin–orbit coupling, with no atom moved.", "The crystal has an inversion, which with time reversal keeps every level twofold, so no band's spins are split.", "Coordinates of k are in the reciprocal axes of the conventional cell.", "The remaining notes are on the crystal's structure and ground state.", "The gap in r²SCAN+rVV10 is typically 20 to 30% too narrow, by our tests."], "values": {"r²SCAN_gap_without_the_coupling_eV": 3.52, "r²SCAN_gap_with_the_coupling_eV": 3.52, "valence_top_at": "near k = (0, 0.5, 0)", "conduction_bottom_at": "Γ", "valence_spin_splitting_meV": 0, "valence_spin_splitting_coefficient_α_eV_Å": 0, "conduction_spin_splitting_meV": 0, "conduction_spin_splitting_coefficient_α_eV_Å": 0}, "structure": {"cell": {"a": 7.638, "b": 12.567, "c": 6.033, "beta": 113.18}, "sites": [["Cs", "4e", 0, 0.1429, 0.25], ["Al", "4e", 0, 0.5025, 0.25], ["Se", "8f", 0.1865, 0.3954, 0.0971]], "relaxed_in": "r²SCAN+rVV10", "starting_structure": "a calculated one, made by putting other elements into a structure from the Materials Project or the Crystallography Open Database and relaxing it with the learned potential PET-OMat"}, "ground_state": {"method": "r²SCAN+rVV10", "program": "dft", "energy_above_hull_meV_per_atom": 0, "magnetic_order": "none"}, "notes_on_the_results": {"notes": ["Without the coupling, neither edge is a threefold level that lies clear of the other bands, so no split-off energy is given."]}, "run_times": {"this_property": ["r²SCAN single point, 2 runs (8 atoms): 7 s (36 k-points) and 17 s (150 k-points) on 4 vCPUs (Intel Xeon 6975P-C).", "r²SCAN single point with band energies, 2 runs (8 atoms, 36 k-points): 12 s (bands at 20 k-points) and 13 s (bands at 98 k-points) on 4 vCPUs (Intel Xeon).", "r²SCAN+SOC single point with band energies (8 atoms, 36 k-points, with a search for the band edges over many further k-points): 16 s on 16 vCPUs (Intel Xeon).", "Together these used 7.5 vCPU-minutes."]}}